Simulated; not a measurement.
{"formula": "BiScO3", "space_group": "R3c", "property": "effective masses", "method": {"name": "r²SCAN without spin–orbit coupling or phonons, as the bare bands' conductivity masses, averaged over each edge's carriers at 300 K", "program": "The DFT code and BoltzTraP2 26.3.1"}, "notes": ["A carrier's mass is the harmonic mean over directions.", "The distance to the next band is the least at one k-point, among the states within 0.1 eV of the edge.", "Spin–orbit coupling on its heavy atoms can change the masses markedly.", "Coordinates of k are in the reciprocal axes of the conventional cell.", "The remaining notes are on the crystal's structure and ground state.", "With spin–orbit coupling a gap in r²SCAN is usually too narrow, so it needn't be nearer the real one than the gap without."], "caution": "Some of these results are doubtful; see the notes after them.", "structure": {"cell": {"a": 5.756, "c": 14.423}, "sites": [["Bi", "6a", 0, 0, 0], ["Sc", "6a", 0, 0, 0.2148], ["O", "18b", 0.1013, 0.359, 0.2772]], "relaxed_in": "r²SCAN", "starting_structure": "a calculated one from the Materials Project"}, "values": {"electron_mass_mₑ": 0.67, "electron_masses_by_direction_mₑ": {"in the ab plane": 0.71, "along c": 0.61}, "electron_density_of_states_mass_mₑ": 1.4, "effective_density_of_conduction_states_at_300_K_per_cm3": 4.3e+19, "conduction_bottom_at": "zone-boundary point k = (0, 0.5, 1)", "distance_to_the_next_conduction_band_eV": 0.86, "hole_mass_mₑ": 3.9, "hole_masses_by_direction_mₑ": {"in the ab plane": 3.9, "along c": 4.0}, "hole_density_of_states_mass_mₑ": 16, "effective_density_of_valence_states_at_300_K_per_cm3": 1.6e+21, "valence_top_at": "near k = (0, 0.23, 1.36)", "distance_to_the_next_valence_band_eV": 0.0}, "ground_state": {"method": "r²SCAN", "program": "dft", "energy_above_hull_meV_per_atom": 27, "magnetic_order": "none"}, "notes_on_the_results": {"notes": ["The remaining notes are on the crystal's structure and ground state.", "Without spin–orbit coupling, a wide gap in r²SCAN of an oxide of Bi is typically within about 10% of the measured edge of absorption."], "on_the_method": {"known_error": "We have no test on bands as narrow as its holes', whose masses depend strongly on the functional, and whose real carriers often hop as small polarons."}}, "run_times": {"this_property": ["r²SCAN single point with band energies, 3 runs (10 atoms, 4×4×4 k-mesh): from 8 s (bands at 1 k-point) to 15 s (bands at 44 k-points) on 4 vCPUs, summing to 36 s.", "r²SCAN single point with band energies, 4 runs (10 atoms, 4×4×4 k-mesh): from 9 s to 14 s (both of those: bands at 320 k-points) on 16 vCPUs (AMD EPYC), summing to 44 s.", "BoltzTraP2, band interpolation and Boltzmann transport (10 atoms, 3 bands, 595 irreducible k-points): 27 s on 4 vCPUs (AMD EPYC).", "Together these used 16 vCPU-minutes."]}}